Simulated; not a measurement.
{"formula": "Na2OsCdH6", "space_group": "P-3m1", "property": "effective masses", "method": {"name": "r²SCAN without spin–orbit coupling or phonons, as the bare bands' conductivity masses, averaged over each edge's carriers at 300 K", "program": "The DFT code and BoltzTraP2 26.3.1"}, "notes": ["A carrier's mass is the harmonic mean over directions.", "The distance to the next band is the least at one k-point, among the states within 0.1 eV of the edge.", "Spin–orbit coupling on its heavy atoms can change the masses markedly.", "The remaining notes are on the crystal's structure and ground state.", "The gap in r²SCAN is typically 20 to 30% too narrow, by our tests."], "caution": "Some of these results are doubtful; see the notes after them.", "values": {"electron_mass_mₑ": 0.74, "electron_masses_by_direction_mₑ": {"in the ab plane": 0.76, "along c": 0.7}, "electron_density_of_states_mass_mₑ": 1.6, "effective_density_of_conduction_states_at_300_K_per_cm3": 5.1e+19, "conduction_bottom_at": "L", "distance_to_the_next_conduction_band_eV": 1.05, "hole_mass_mₑ": 4.5, "hole_masses_by_direction_mₑ": {"in the ab plane": 7.1, "along c": 2.6}, "hole_density_of_states_mass_mₑ": 8.9, "effective_density_of_valence_states_at_300_K_per_cm3": 6.7e+20, "valence_top_at": "M", "distance_to_the_next_valence_band_eV": 0.0}, "structure": {"cell": {"a": 5.357, "c": 5.255}, "sites": [["Na", "2d", "1/3", "2/3", 0.1306], ["Os", "1a", 0, 0, 0], ["Cd", "1b", 0, 0, 0.5], ["H", "6i", 0.156, 0.844, 0.8259]], "relaxed_in": "r²SCAN", "starting_structure": "a calculated one from the Alexandria database"}, "ground_state": {"method": "r²SCAN", "program": "dft", "energy_above_hull_meV_per_atom": 33, "magnetic_order": "none"}, "notes_on_the_results": {"on_the_method": {"known_error": "We have no test on bands as narrow as its holes', whose masses depend strongly on the functional, and whose real carriers often hop as small polarons."}}, "run_times": {"this_property": ["r²SCAN single point with band energies (10 atoms, 5×5×5 k-mesh, bands at 62 k-points): 10 s on 4 vCPUs (Intel Xeon).", "r²SCAN single point with band energies, 4 runs (10 atoms, 5×5×5 k-mesh): from 5 s (bands at 278 k-points) to 7 s (bands at 320 k-points) on 16 vCPUs (Intel Xeon), summing to 22 s.", "BoltzTraP2, band interpolation and Boltzmann transport (10 atoms, 4 bands, 508 irreducible k-points): 5 s on 4 vCPUs (AMD EPYC).", "Together these used 6.9 vCPU-minutes."]}}